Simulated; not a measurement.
{"formula": "RbAu3Tl4", "space_group": "P4/mmm", "property": "electric field gradients and quadrupole couplings", "method": {"name": "r²SCAN", "program": "dft", "known_error": "These runs use's own PAW data, which differ from the ground state's."}, "notes": ["The gradients are for atoms at rest. Vzz is the tensor's principal value of largest size. A coupling is the size of eQVzz/h, for the isotope's tabulated quadrupole moment Q (Stone, IAEA, INDC(NDS)-0833, 2021). A site's number counts its element's sites in the structure's order.", "Spin–orbit coupling is left out, which can move the gradients at and beside Au and Tl. In our tests it moved some heavy elements' by next to nothing, and Bi's in Bi₂Se₃ by over half.", "We haven't compared a gradient at Tl with measurement, so the known error doesn't cover it."], "caution": "Some of these results are doubtful; see the notes after them.", "values": {"sites": {"Rb": {"Vzz_1e21_V_per_m2": 3.05, "asymmetry": 0.0, "isotope": "87Rb", "quadrupole_coupling_size_MHz": 9.83, "highest_NQR_line_MHz": 4.92}, "Au1": {"Vzz_1e21_V_per_m2": 3.85, "asymmetry": 0.0, "Vzz_axis": "along c", "isotope": "197Au", "quadrupole_coupling_size_MHz": 50.9, "highest_NQR_line_MHz": 25.4}, "Au2": {"Vzz_1e21_V_per_m2": -9.39, "asymmetry": 0.0, "Vzz_axis": "along c (towards a neighbouring Au)", "isotope": "197Au", "quadrupole_coupling_size_MHz": 124, "highest_NQR_line_MHz": 62.1}, "Tl": {"Vzz_1e21_V_per_m2": -4.86, "asymmetry": 0.82}}}, "structure": {"cell": {"a": 4.961, "c": 9.263}, "sites": [["Rb", "1a", 0, 0, 0], ["Au", "1b", 0, 0, 0.5], ["Au", "2h", 0.5, 0.5, 0.1485], ["Tl", "4i", 0, 0.5, 0.3201]], "relaxed_in": "r²SCAN", "starting_structure": "a calculated one from the Alexandria database"}, "ground_state": {"method": "r²SCAN", "program": "dft", "energy_above_hull_meV_per_atom": 15, "magnetic_order": "none"}, "notes_on_the_results": {"notes": ["At Au1, a coarser mesh of k-points changes the gradient by 16%.", "By Löwdin's projections in the DFT code, Au1's d orbitals hold 9.65 electrons, and dxy + dx²−y² − (dxz + dyz)/2 − dz² is −0.02, with z along the axis of Vzz; Au2's d orbitals hold 9.76 electrons, and dxy + dx²−y² − (dxz + dyz)/2 − dz² is 0.00, with z along the axis of Vzz. These counts move charge from anions to cations, so they compare only between sites with like neighbours, and to about 0.03 electron. A positive imbalance makes Vzz more positive, but uneven p orbitals, which aren't counted, often outweigh it.", "The gradient at Au1 and Au2 is less sure than the known error says. Those of linear gold(I) were 11 to 38% too small, and those of square-planar gold(III) up to 1.9 mm/s off, most of all where the measured one is near zero.", "At Rb and Tl, a coarser mesh of k-points may change the gradient by up to a quarter, or by 0.04 × 10²¹ V/m² where it is small.", "Where the asymmetry is near 1, Vzz's sign and axis say little."]}, "run_times": {"this_property": ["r²SCAN single point with electric field gradients (8 atoms, 1,728 k-points): 55 s on 4 vCPUs (Intel Xeon).", "r²SCAN single point with electric field gradients on a coarser k-mesh as a check (8 atoms, 810 k-points): 48 s on 4 vCPUs (Intel Xeon).", "r²SCAN single point (8 atoms, 384 k-points): 30 s on 4 vCPUs (Intel Xeon).", "Together these used 8.9 vCPU-minutes."]}}